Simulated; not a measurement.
{"formula": "V2Ni4Pt3", "space_group": "P-1", "property": "Bader charges", "method": {"name": "r²SCAN, with Bader's analysis of the density", "program": "our DFT code", "known_error": "In our tests on over 100 crystals, our DFT code's and VASP's mean charges of an element differed by 0.01 e in the median, and by about 0.3 e at most, in perchlorates, where our DFT code's match a calculation with all the electrons."}, "notes": ["Sites are numbered by element in the order of the structure's list, and are given only where an element's atoms differ by 0.05 e or more.", "A Bader charge is not an oxidation state: in a salt it's usually smaller, and in an alloy it also counts how the atoms share the space.", "Our own script averages the atoms' charges, and gives any maximum of the density on a bond between two like atoms of a non-metal or metalloid to those atoms.", "Electrons between the atoms, as in an electride, count as an atom's unless the density has a maximum there.", "The values leave out spin–orbit coupling."], "caution": "The crystal's structure or ground state is in some doubt; see the notes after the results.", "values": {"mean_charges_e": {"V": 1.27, "Ni": -0.01, "Pt": -0.84}, "charges_of_unlike_sites_e": {"Ni1": -0.08, "Ni2": 0.07, "Pt1": -0.68, "Pt2": -0.91}, "mean_basin_volumes_Å3": {"V": 9.1, "Ni": 11.0, "Pt": 17.2}}, "structure": {"cell": {"a": 4.463, "b": 4.548, "c": 6.862, "alpha": 71.93, "beta": 72.9, "gamma": 60.72}, "sites": [["V", "2i", 0.2462, 0.5476, 0.3248], ["Ni", "2i", 0.102, 0.78, 0.6592], ["Ni", "2i", 0.3271, 0.349, 0.9975], ["Pt", "1a", 0, 0, 0], ["Pt", "2i", 0.4375, 0.126, 0.666]], "relaxed_in": "r²SCAN", "starting_structure": "a calculated one from the Alexandria database"}, "ground_state": {"method": "r²SCAN", "program": "our DFT code", "energy_above_hull_meV_per_atom": 81, "magnetic_order": "ferromagnetic", "kind_of_order_is_decided_in_this_method": false}, "notes_on_the_results": {"notes": ["The remaining notes are on the crystal's structure and ground state.", "The magnetic order is undecided, since the lowest states are too close to rank with confidence. DFT often gives a metal weak moments that the real one lacks, so this one's may not be real."]}, "run_times": {"this_property": ["Our DFT code, r²SCAN single point with Bader charges (9 atoms, 864 k-points, spin-polarised): 2.0 min on 16 vCPUs (Intel Xeon)."]}}